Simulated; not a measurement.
{"formula": "SrPt6Ga12", "space_group": "R-3m", "property": "orbital make-up of the electronic states", "method": {"name": "r²SCAN, with Löwdin's projections of the states", "program": "our DFT code", "known_error": "In our tests on 61 crystals, our DFT code and VASP agreed within 0.05 eV on a centre and 1 point on a share nine times in ten, but another choice of orbitals often changes a share by 10 to 60% of itself, and typically moves a centre by 0.1 eV, or by 0.3 for an early metal's d and 0.7 for a metal's p."}, "notes": ["Our DFT code projects the states on free atoms' orbitals, made orthogonal by Löwdin's method, and our own script averages over energy, so counts and shares are approximate.", "A shell's centre is the mean energy of the middle 80% of its filled states, over all its element's atoms, and its marks are the means around their 10% and 90% points. Its count includes its share of the bonds, so a formally empty shell has one too.", "Energies are from the Fermi level, and states are counted down to −12 eV, or −17 for Ga 4s and Ga 4p. A shell may have gaps between its marks, so its centre is a mean and needn't be a level. Weight in a distant band can pull a mark far out, and the centre too.", "Densities of states are of both spins, and are converged to about 5%, except beside narrow peaks and in dips. Those at the Fermi level are averaged over about 0.1 eV, so beside a steep edge they take in its tail.", "The rest of the states lies in shells that aren't named, such as most elements' outer s, or in no orbital, as between the atoms. Most metals' empty p shells aren't projected on, so their neighbours' counts and shares take in part of that weight.", "The empty d shell of Sr is projected on for the shares, and not for the counts.", "The d shell of Sr is wide enough to take in part of the neighbours' states, so its weight at the Fermi level can be too high.", "These states are calculated without spin–orbit coupling, which would split Pt 5d."], "values": {"filled_shells": {"Pt 5d": {"electrons_per_atom": 8.9, "centre_eV": -4.17, "lower_mark_eV": -6.2, "upper_mark_eV": -2.4}, "Ga 4s": {"electrons_per_atom": 1.1, "centre_eV": -7.04, "lower_mark_eV": -10.4, "upper_mark_eV": -1.9}, "Ga 4p": {"electrons_per_atom": 2.1, "centre_eV": -4.26, "lower_mark_eV": -8.9, "upper_mark_eV": -0.9}}, "states_at_the_fermi_level_per_eV_per_atom": 0.16, "mean_states_per_eV_per_atom_in_ranges_from_the_fermi_level": {"−1.5 to 0 eV": 0.29, "−0.3 to 0 eV": 0.24, "0 to 0.3 eV": 0.23, "0 to 1.5 eV": 0.27}, "shares_at_the_fermi_level_percent": {"Ga 4p": 52, "Pt 5d": 21, "Ga 4s": 17, "Sr 4d": 3, "the rest": 7}, "states_at_the_fermi_level_per_eV_per_atom_of_its_element": {"Sr 4d": 0.083, "Pt 5d": 0.11, "Ga 4s": 0.045, "Ga 4p": 0.14}}, "structure": {"cell": {"a": 11.344, "c": 8.825}, "sites": [["Sr", "3a", 0, 0, 0], ["Pt", "18h", 0.1434, 0.8566, 0.5733], ["Ga", "18g", 0.3887, 0, 0.5], ["Ga", "18h", 0.0852, 0.9148, 0.316]], "relaxed_in": "r²SCAN", "starting_structure": "a calculated one from the Alexandria database"}, "ground_state": {"method": "r²SCAN", "program": "our DFT code", "energy_above_hull_meV_per_atom": 55, "magnetic_order": "none"}, "notes_on_the_results": {"notes": ["Within 1.5 eV of the Fermi level the density of states, per eV and atom and averaged over about 0.1 eV, is highest (0.42) at the upper end of that range. Within 1.5 eV of the Fermi level it is lowest (0.13) at −0.05 eV."]}, "run_times": {"this_property": ["Our DFT code, r²SCAN single point with density of states, 2 runs (19 atoms, 6×6×6 k-mesh, 10×10×10 k-mesh for the density of states): 73 to 77 s each on 16 vCPUs (Intel Xeon).", "Of these, the runs added for the analysis of the shells (methods run: r²SCAN) used 19 vCPU-minutes.", "Of these, the runs added for the analysis of the Fermi level (methods run: r²SCAN) used 21 vCPU-minutes.", "A calculation may also rest on runs that weren't added for it."]}}